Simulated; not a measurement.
{"formula": "Ag7Zn5Sn", "space_group": "Imm2", "property": "relaxed structure and formation energy", "method": {"name": "r²SCAN", "program": "dft", "known_error": "On alloys and other crystals with few anions or none in our tests, it missed measured formation enthalpies by 0.05 eV per atom and volumes by 1.5% on average. Its competing phases and elements may have used any of our builds. Put on one zero, their energies agreed within 0.13 meV per atom in nine of ten, but about one magnetic run in fifty ended in another state."}, "notes": ["A learned potential took the relaxation's first steps, and DFT finished it. No distortion of lower symmetry was looked for, except any that an order of spins or orbitals brings, so the crystal may be unstable against one.", "The values with spin–orbit coupling rest on a further run, with no atom moved. All the others leave it out.", "The hull is built from a list of measured and predicted phases of these elements, in the same method. Most of those were relaxed by a learned potential and then loosely by DFT, which in a few left the potential's cell as it was.", "In our tests the cohesive energies of 22 transition metals missed by 0.4 eV per atom on average, and a compound carries its elements' errors in proportion.", "The states at the Fermi level are averaged over about 0.1 eV.", "A label such as Ag1 counts that element's sites, in the structure's order.", "The formation energy is relative to fcc Ag, hcp Zn and grey Sn.", "Our list of phases has no other structure of this formula, so none was compared.", "r²SCAN puts grey tin, the reference for Sn, about 0.1 eV per atom too far below white tin, the metal (against the real difference in Mehl et al., arXiv:2010.07168). So a metal's formation energy can be about 0.1 eV too high for each Sn atom, as our fit to measured intermetallics also finds, with a wide scatter. That changes its energy above the hull only where elemental Sn is a competing phase."], "structure": {"cell": {"a": 5.193, "b": 9.085, "c": 9.335}, "sites": [["Ag", "2a", 0, 0, 0], ["Ag", "2a", 0, 0, 0.297], ["Ag", "2b", 0, 0.5, 0.3748], ["Ag", "4d", 0, 0.2976, 0.1443], ["Ag", "4d", 0, 0.3453, 0.6481], ["Zn", "2b", 0, 0.5, 0.9113], ["Zn", "8e", 0.2503, 0.2536, 0.8971], ["Sn", "2a", 0, 0, 0.6363]], "relaxed_in": "r²SCAN", "before_relaxation": {"source": "a calculated one from the Alexandria database", "space_group": "Imm2", "cell": {"a": 5.217, "b": 9.18, "c": 9.54}, "sites": [["Ag", "2a", 0, 0, 0], ["Ag", "2a", 0, 0, 0.2955], ["Ag", "2b", 0, 0.5, 0.372], ["Ag", "4d", 0, 0.3017, 0.1399], ["Ag", "4d", 0, 0.345, 0.6437], ["Zn", "2b", 0, 0.5, 0.906], ["Zn", "8e", 0.2497, 0.2528, 0.8929], ["Sn", "2a", 0, 0, 0.65]]}}, "values": {"formation_energy_eV_per_atom": 0.006, "energy_above_hull_meV_per_atom": 46, "cohesive_energy_eV_per_atom": 2.36, "band_gap_eV": 0.0, "states_at_fermi_level_per_eV_per_atom": 0.27, "unenhanced_sommerfeld_coefficient_mJ_per_K2_per_mol_of_atoms": 0.63, "density_g_per_cm3": 9.05, "volume_Å3_per_atom": 16.94, "magnetic_order": "none", "formation_energy_with_spin_orbit_eV_per_atom": 0.007, "band_gap_with_spin_orbit_eV": 0.0, "states_at_fermi_level_with_spin_orbit_per_eV_per_atom": 0.27, "dimensions_of_bonding": 3, "is_polar": true, "nearest_neighbours_Å": {"Zn–Zn": 2.59, "Ag–Zn": 2.65, "Ag–Ag": 2.77, "Ag–Sn": 3.14}, "neighbours": {"Ag1": "9 Ag at 2.77 to 3.26 Å, 4 Zn at 2.81 Å and 1 Sn at 3.40 Å", "Ag2": "6 Zn (4 at 2.75 and 2 at 2.81 Å), 7 Ag (1 at 2.77, 2 at 3.06 and 4 at 3.26 Å) and 1 Sn at 3.17 Å", "Ag3": "4 Zn at 2.65 Å, 6 Ag (2 at 2.83, 2 at 2.85 and 2 at 2.91 Å) and 2 Sn at 3.42 Å [distorted icosahedron]", "Ag4": "5 Zn (2 at 2.68, 2 at 2.73 and 1 at 2.85 Å), 5 Ag at 2.83 to 3.06 Å and 2 Sn at 3.18 Å", "Ag5": "5 Zn (2 at 2.79, 2 at 2.82 and 1 at 2.83 Å), 8 Ag at 2.81 to 3.26 Å and 1 Sn at 3.14 Å", "Zn1": "4 Zn at 2.59 Å, 6 Ag (2 at 2.81, 2 at 2.83 and 2 at 2.85 Å) and 2 Sn at 3.34 Å [distorted icosahedron]", "Zn2": "3 Zn (2 at 2.59 and 1 at 2.60 Å), 7 Ag at 2.65 to 2.82 Å and 1 Sn at 3.42 Å", "Sn": "10 Ag at 3.14 to 3.42 Å and 6 Zn (2 at 3.34 and 4 at 3.42 Å)"}, "lowest_mixture_of_other_formulas": [{"formula": "Ag2Zn", "space_group": "P-62m", "share_of_atoms": 0.548, "formation_energy_eV_per_atom": -0.038, "structure_is_from": "Alexandria"}, {"formula": "Ag6Zn7", "space_group": "R-3m", "share_of_atoms": 0.375, "formation_energy_eV_per_atom": -0.052, "structure_is_from": "Alexandria"}, {"formula": "Sn", "share_of_atoms": 0.077}], "energy_above_that_mixture_meV_per_atom": 46}, "notes_on_the_results": {"notes": ["No lower state came from starting with parallel spins."]}, "run_times": {"relaxation_and_ground_state": ["The learned potential PET-MAD, first guess at the structure, which DFT may not use (13 atoms): 16 s on 4 vCPUs (AMD EPYC).", "r²SCAN single point, 4 runs (13 atoms): from 34 s (160 k-points, light settings) to 63 s (160 k-points, spin-polarised, light settings) on 4 vCPUs (Intel Xeon), summing to 3.2 min.", "r²SCAN single point (13 atoms, 500 k-points): 24 s on 16 vCPUs (Intel Xeon).", "r²SCAN relaxation, 2 runs (13 atoms): 18 s (500 k-points, 4 steps) and 20 s (160 k-points, 7 steps) on 16 vCPUs (AMD EPYC).", "r²SCAN single point with band energies (13 atoms, 256 k-points, bands at 228 k-points): 25 s on 16 vCPUs (AMD EPYC).", "r²SCAN single point with density of states (13 atoms, 108 k-points, 864-point k-mesh for the density of states): 25 s on 16 vCPUs (Intel Xeon).", "r²SCAN+SOC single point with density of states (13 atoms, 108 k-points, 864-point k-mesh for the density of states): 2.7 min on 16 vCPUs (Intel Xeon).", "Together these used 87 vCPU-minutes."]}}